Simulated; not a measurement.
{"formula": "Ag2ZnSiS4", "space_group": "Pmn2_1", "property": "band gap under pressure", "method": {"name": "r²SCAN, from cells of slightly less and more volume with the shape and atoms relaxed, at 0 K", "program": "dft", "known_error": "In our tests of r²SCAN on nine mostly stiff crystals without moments, the gap's dE/d ln V was on average 1.0 eV from the measured one and its dE/dP 7 meV per GPa, though a soft crystal's error per GPa can be many times that."}, "notes": ["The remaining notes are on the crystal's structure and ground state.", "r²SCAN puts Cu's and Ag's filled d levels too high, so such a compound's gap is typically 0.6 to 1.1 eV too narrow, and can close."], "values": {"gap_slope_with_pressure_meV_per_GPa": 49.6, "gap_slope_with_log_volume_eV": -3.28, "least_direct_gap_slope_with_log_volume_eV": -3.28, "hydrostatic_bulk_modulus_GPa": 66.1}, "structure": {"cell": {"a": 7.321, "b": 7.045, "c": 6.444}, "sites": [["Ag", "4b", 0.2395, 0.1662, 0], ["Zn", "2a", 0, 0.3614, 0.4809], ["Si", "2a", 0, 0.6637, 0.9849], ["S", "2a", 0, 0.3909, 0.8452], ["S", "2a", 0, 0.6522, 0.3152], ["S", "4b", 0.2387, 0.8196, 0.8904]], "relaxed_in": "r²SCAN", "starting_structure": "a calculated one from the Open Quantum Materials Database"}, "ground_state": {"method": "r²SCAN", "program": "dft", "energy_above_hull_meV_per_atom": 14, "band_gap_eV": 1.85, "magnetic_order": "none"}, "notes_on_the_results": {"notes": ["With 2% less and more volume (steps of 0.02 in ln V), and the shape and atoms relaxed, the pressure changes by +1.39 and −1.26 GPa, which is a bulk modulus of 66.1 GPa. Each 1% of volume changes a by 0.44%, b by 0.29% and c by 0.27%.", "The r²SCAN gap changes by +66 meV when squeezed and by −65 meV when stretched, so dE/d ln V is −3.28 eV and dE/dP is 49.6 meV per GPa.", "The gap stays direct, so the least direct gap has nearly the same slope.", "The remaining notes are on the crystal's structure and ground state.", "The crystal lies 14 meV per atom above another structure of this formula, one from the Materials Project in space group Pc."]}, "run_times": {"this_property": ["r²SCAN relaxation in a fixed cell, 6 runs (16 atoms, 120 k-points): from 16 s (2 steps) to 36 s (4 steps) on 16 vCPUs (AMD EPYC), summing to 2.5 min.", "r²SCAN single point with band energies, 3 runs (16 atoms, 36 k-points, bands at 46 k-points): 11 to 17 s each on 16 vCPUs (AMD EPYC), summing to 41 s.", "Together these used 52 vCPU-minutes."]}}